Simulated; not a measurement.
{"formula": "C3H4N2O2", "space_group": "C2/c", "property": "electric field gradients and quadrupole couplings", "method": {"name": "r²SCAN+rVV10", "program": "dft", "known_error": "In our tests on 74 crystals, 83 quadrupole couplings of various elements lay typically 10% from the measured ones, and within 25% four times in five, though small ones can be far off."}, "notes": ["The gradients are for atoms at rest. Vzz is the tensor's principal value of largest size. A coupling is the size of eQVzz/h, for the isotope's tabulated quadrupole moment Q (Stone, IAEA, INDC(NDS)-0833, 2021). A site's number counts its element's sites in the structure's order.", "Our tests had no ²H, and no ¹⁴N in a molecule. Where water or a CH₃, NH₃ or NH₄ group turns, a measured coupling is an average, and can be far smaller.", "The remaining notes are on the crystal's structure and ground state.", "In a crystal of molecules, the gap in r²SCAN+rVV10 was typically 35 to 45% narrower than by G₀W₀ in our tests."], "structure": {"cell": {"a": 8.901, "b": 12.03, "c": 7.079, "beta": 101.85}, "sites": [["C", "8f", 0.1345, 0.1218, 0.1356], ["C", "8f", 0.2003, 0.4976, 0.675], ["C", "8f", 0.238, 0.3106, 0.7435], ["H", "8f", 0.0414, 0.3841, 0.5393], ["H", "8f", 0.0989, 0.0527, 0.6237], ["H", "8f", 0.1741, 0.2658, 0.836], ["H", "8f", 0.2133, 0.2507, 0.3407], ["O", "8f", 0.025, 0.1562, 0.0151], ["O", "8f", 0.1467, 0.4126, 0.1124], ["N", "8f", 0.1468, 0.3949, 0.6274], ["N", "8f", 0.1627, 0.0138, 0.1875]], "relaxed_in": "r²SCAN+rVV10", "starting_structure": "a measured one from the Crystallography Open Database"}, "values": {"sites": {"C1": {"Vzz_1e21_V_per_m2": 3.9, "asymmetry": 0.54}, "C2": {"Vzz_1e21_V_per_m2": 2.43, "asymmetry": 0.75}, "C3": {"Vzz_1e21_V_per_m2": 2.88, "asymmetry": 0.34}, "H1": {"Vzz_1e21_V_per_m2": 3.01, "asymmetry": 0.17, "isotope": "2H", "quadrupole_coupling_size_MHz": 0.208, "highest_NQR_line_MHz": 0.165}, "H2": {"Vzz_1e21_V_per_m2": 2.72, "asymmetry": 0.18, "isotope": "2H", "quadrupole_coupling_size_MHz": 0.188, "highest_NQR_line_MHz": 0.15}, "H3": {"Vzz_1e21_V_per_m2": 2.63, "asymmetry": 0.06, "isotope": "2H", "quadrupole_coupling_size_MHz": 0.182, "highest_NQR_line_MHz": 0.14}, "H4": {"Vzz_1e21_V_per_m2": 2.72, "asymmetry": 0.06, "isotope": "2H", "quadrupole_coupling_size_MHz": 0.188, "highest_NQR_line_MHz": 0.144}, "O1": {"Vzz_1e21_V_per_m2": -13.8, "asymmetry": 0.36, "isotope": "17O", "quadrupole_coupling_size_MHz": 8.51, "highest_NQR_line_MHz": 2.49}, "O2": {"Vzz_1e21_V_per_m2": -12.7, "asymmetry": 0.68, "isotope": "17O", "quadrupole_coupling_size_MHz": 7.88, "highest_NQR_line_MHz": 2.2}, "N1": {"Vzz_1e21_V_per_m2": -8.27, "asymmetry": 0.36, "Vzz_axis": "at 85° to the line to its nearest atom, an H", "isotope": "14N", "quadrupole_coupling_size_MHz": 4.09, "highest_NQR_line_MHz": 3.43}, "N2": {"Vzz_1e21_V_per_m2": -5.85, "asymmetry": 0.25, "Vzz_axis": "at 88° to the line to its nearest atom, an H", "isotope": "14N", "quadrupole_coupling_size_MHz": 2.89, "highest_NQR_line_MHz": 2.35}}}, "ground_state": {"method": "r²SCAN+rVV10", "program": "dft", "energy_above_hull_meV_per_atom": 94, "magnetic_order": "none"}, "notes_on_the_results": {"notes": ["By Löwdin's projections, N1's p orbital along the axis of Vzz holds 1.63 electrons, and the two across it 1.23 each on average; N2's p orbital along the axis of Vzz holds 1.57 electrons, and the two across it 1.25 each on average. These counts move charge from anions to cations, so they compare only between sites with like neighbours, and to about 0.03 electron. In our tests such counts followed large changes of a gradient, but not always those of about 10%.", "The remaining notes are on the crystal's structure and ground state.", "Its volume ends 7% smaller than in the measured structure from which it began. The calculation leaves out thermal and zero-point expansion."]}, "run_times": {"this_property": ["r²SCAN+rVV10 single point with electric field gradients (44 atoms, 120 k-points): 16 s on 16 vCPUs (AMD EPYC).", "r²SCAN+rVV10 single point (44 atoms, 120 k-points): 18 s on 16 vCPUs (AMD EPYC).", "Together these used 9.1 vCPU-minutes."]}}